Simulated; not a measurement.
{"formula": "ZnFeGe2O6", "space_group": "P2_1/c", "property": "refractive index and optical absorption", "method": {"name": "r²SCAN+U by independent particles, moved to HSE06's gap, without excitons, local fields, phonons or spin–orbit coupling", "program": "dft", "known_error": "We have no test on magnets, and in our tests on 54 other crystals with direct gaps over 1.2 eV, it missed the refractive index measured below the gap by 3% on average."}, "notes": ["In a magnet one shift for all transitions is crude, and those within an ion's own shell, which colour many such crystals, are missing.", "The onsets share the error of HSE06's gap. In our tests on 44 magnetic insulators of 3d metals, HSE06 missed the measured gap, mostly an edge of absorption, by 0.7 eV on average, and was usually too wide.", "The remaining notes are on the crystal's structure and ground state.", "In our tests on oxides, the gap in r²SCAN with a U missed measured ones by 0.5 eV on average, and was about as often too wide as too narrow.", "r²SCAN+U can choose the wrong magnetic order, or give one to a crystal that really has none."], "caution": "Some of these results are doubtful; see the notes after them.", "values": {"refractive_index_at_long_wavelengths": 1.88, "electronic_permittivity": 3.52, "refractive_index_at_589_nm": 1.92, "refractive_index_at_589_nm_by_polarisation": {"at 35° from c": 1.9, "along b": 1.91, "at 22° from a": 1.94}, "birefringence_at_long_wavelengths": 0.032, "birefringence_at_589_nm": 0.033, "abbe_number": null, "onset_of_direct_absorption_at_1_per_μm_eV": 3.79, "onset_above_band_gap_eV": 2.15, "onset_of_direct_absorption_at_10_per_μm_eV": 4.85, "direct_absorption_at_589_nm_per_μm": 0.041, "efficiency_of_an_ideal_solar_cell_0.5_μm_thick_by_direct_absorption_percent": 1.9}, "structure": {"cell": {"a": 9.703, "b": 9.204, "c": 5.431, "beta": 103.61}, "sites": [["Zn", "4e", 0.2437, 0.002, 0.4589], ["Fe", "4e", 0.2475, 0.6546, 0.4662], ["Ge", "4e", 0.058, 0.1647, 0.8155], ["Ge", "4e", 0.4522, 0.1587, 0.2555], ["O", "4e", 0.1108, 0.1827, 0.1534], ["O", "4e", 0.1278, 0.6663, 0.7587], ["O", "4e", 0.1416, 0.0147, 0.7282], ["O", "4e", 0.364, 0.6604, 0.1811], ["O", "4e", 0.3691, 0.5087, 0.7111], ["O", "4e", 0.3813, 0.2153, 0.514]], "relaxed_in": "r²SCAN+U (U = 2.5 eV on Fe)", "starting_structure": "a calculated one from the Materials Project"}, "ground_state": {"method": "r²SCAN+U", "program": "dft", "energy_above_hull_meV_per_atom": 29, "magnetic_order": "antiferromagnetic"}, "notes_on_the_results": {"notes": ["Every transition is moved up by 0.53 eV, which makes the least direct gap 1.65 eV, as in HSE06. That is also its band gap, to within 0.02 eV.", "The transition across r²SCAN+U's least direct gap, at Γ, is forbidden or nearly so: its Kane energy 2|p|²/m is under 0.01 eV. The first transition at that point whose mean Kane energy is 1 eV or more lies 2.52 eV higher.", "Direct absorption that is under 1 per μm, but can still matter in a thick piece, begins at the least direct gap of 1.65 eV.", "Some polarisation reaches 1 per μm at 3.74 eV, and at 3.86 eV all of them do, a spread of 0.12 eV. The first polarisation lies along b and the last at 28° from a, 90° apart.", "Light of 589 nm lies above the direct gap, so the index there is the real part of a complex one, which we haven't tested and which can change fast with the wavelength. The mean index rises by 0.0301 from 656 to 486 nm, for an Abbe number of 30.5, which doesn't count, since the crystal absorbs at or near those wavelengths.", "Sunlight (AM1.5G) offers 24.5 mA/cm² above the band gap of 1.64 eV, of which a film 500 nm thick on a mirror, with no reflection at its front, absorbs 1.6. With only the radiative loss of a perfect absorber with that gap, a film's efficiency would be 1.9%."]}, "run_times": {"this_property": ["HSE06 single point with band energies (40 atoms, 20 k-points, bands at 6 k-points, spin-polarised): 3.0 min on 32 vCPUs (Intel Xeon).", "r²SCAN+U single point with independent-particle optics (40 atoms, 84 k-points, 311 bands, k·p interpolation between the k-points, spin-polarised): 6.9 min on 16 vCPUs (Intel Xeon).", "r²SCAN+U single point with independent-particle optics (40 atoms, 84 k-points, 1 k-point for the optics, 70 empty bands, spin-polarised): 6.4 min on 16 vCPUs (Intel Xeon).", "Together these used 5.2 vCPU-hours."]}}